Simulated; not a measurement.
{"formula": "CoGa2O4", "space_group": "Imma", "property": "the paramagnet's gap, local moments and mass enhancement, from its d electrons' repulsion", "method": {"name": "DFT+DMFT, starting from the crystal as relaxed in r²SCAN+U (U = 2.3 eV on Co)", "program": "w2dynamics 1.1.5; Quantum ESPRESSO 7.5; TRIQS 4.0.2", "settings": {"double_counting": "following", "kelvin": 600, "anion_u": true}, "run_in": "r²SCAN+DMFT at 600 K", "by_quantity": ["band gap: r²SCAN+DMFT at 600 K, paramagnetic"], "in_general": "Dynamical mean-field theory solves open d shells' density–density repulsion by quantum Monte Carlo, without magnetic order, spin–orbit coupling or correlations between atoms. It starts from DFT, with a fixed U lowering anions' p levels. U is from linear response (±0.5 eV), and J 70% of the atom's. Gaps are mostly within 1 eV of measurement (Fe₂O₃'s is nearly doubled), γ within about threefold. Some Mott insulators stay metallic. Its bands are r²SCAN's, or PBEsol's if that loop fails, lets a d count run away or loses a high spin. In our tests, whose pseudopotentials kept their model core charges, its gaps on r²SCAN's and PBEsol's bands differed by up to about 0.8 eV, either way. On r²SCAN's bands with those pseudopotentials, over a third of the high-spin oxides of Mn, Fe and Co didn't settle, and so got no values. On PBEsol's, the fluoride MnF₂'s gap is 2 to 4 eV too narrow. Quantum ESPRESSO gives the bands and U. TRIQS gives the orbitals and lattice sums, and w2dynamics the Monte Carlo, which TRIQS repeats. Our own scripts run the loop, fit the self-energy, and derive gaps, masses and γ.", "caveats": ["A broad band may give none, though it holds many states. The gap is found from a self-energy that is continued from imaginary frequencies, so gaps that differ by under about 0.4 eV may differ only by noise.", "Hund's coupling, the double counting and the use of a U on anions were chosen here to suit measured gaps, masses and heat capacities, perhaps including this crystal's.", "The real crystal is a cubic spinel with somewhat over half its Co on octahedral sites, mixed with Ga, and the rest on tetrahedral ones. This is an ordered model with all of it on octahedral sites, in Imma, whose a and b axes lie at 45° to the cube's."]}, "structure": {"cell": {"a": 5.794, "b": 5.935, "c": 8.356}, "sites": [["Co", "4c", 0.25, 0.25, 0.25], ["Ga", "4a", 0, 0, 0], ["Ga", "4e", 0, 0.25, 0.6345], ["O", "8h", 0, 0.0043, 0.235], ["O", "8i", 0.2349, 0.25, 0.9978]], "relaxed_in": "r²SCAN+U (U = 2.3 eV on Co)", "starting_structure": "a calculated one from the Alexandria database"}, "values": {"paramagnet's_state_by_DMFT_(insulator_semimetal_bad_metal_damped_metal_or_Fermi_liquid)": "insulator", "paramagnet's_gap_by_DMFT_in_eV": 3.0, "magnetic_ions'_share_of_the_states_at_the_poorer_edge_of_the_gap_by_DMFT_taken_as_0_if_there_is_no_gap_or_a_wide_band_sets_it_in_%": 0, "mass_enhancement_by_DMFT": null, "electronic_heat_capacity_coefficient_γ_by_DMFT_per_formula_unit_in_mJ/(mol_K²)": null, "paramagnet's_largest_lasting_local_moment_along_one_axis_by_DMFT_in_μB": 2.9, "largest_instantaneous_local_moment_along_one_axis_by_DMFT_in_μB": 2.9}, "notes_on_the_results": {"notes": ["DFT+DMFT of the paramagnet at 600 K, by w2dynamics and TRIQS on Quantum ESPRESSO's r²SCAN bands without spin (with a GGA's pseudopotentials, remade without their model core charges). The p levels are lowered by a fixed U, from linear response in other compounds: 8 eV on O. The d shells have U from linear response in PBEsol and J at 70% of the free atom's: 8.6 and 0.88 eV for Co.", "The paramagnet is an insulator, with a gap of 3.0 eV, where the bands have none. A wide band with few states sets that gap. The main bodies of states begin 3.9 eV apart, and are 79% Co d on the filled side and 1% Co d on the empty one.", "Co's d shell holds 7.10 electrons with its share of the bonds (7.39 in the bands), and that number fluctuates by ±0.34. Electrons in each orbital, lowest level first (x lies along a, and z at right angles to a and b): t₂g 1.94; t₂g (dyz) 1.74; t₂g 1.33; eg (dz²) 1.04; eg (dxy) 1.05.", "Co's moment is 2.90 μB at any instant, as a root mean square along one axis, and 2.88 μB of that lasts rather than being screened. Its d states peak at about −2.3, +3.7 and +5.3 eV from the middle of the gap. Peaks that lie over 1 eV away are rough, and may merge. A broad band may give none, though it holds many states. The gap is found from a self-energy that is continued from imaginary frequencies, so gaps that differ by under about 0.4 eV may differ only by noise."]}, "run_times": {"this_calculation": ["Quantum ESPRESSO, DFPT@PBEsol linear-response Hubbard U with its ground state (14 atoms, 1 perturbed atom, coarse k- and q-meshes): 15 min on 16 vCPUs (AMD EPYC)."]}}